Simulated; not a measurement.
{"material": "amorphous Ta₀.₉Hf₀.₁O₂.₄₅ on GaN", "family": "amorphous insulators on GaN and silicon carbide", "design": {"channel": "GaN", "host": "Ta", "guest": "Hf", "share": 0.1, "nitrogen": 0}, "what": "one periodic stack of amorphous Ta₀.₉Hf₀.₁O₂.₄₅ and GaN(0001), with two interfaces", "formula": "Ga120Hf3Ta26H18N120O80", "method": "Quenched from the melt with the learned potential PET-MAD, and partly relaxed in r²SCAN with the channel's inner planes held. The barriers use this stack's line-up, HSE06 edges for the channel, and dielectric-dependent PBE0 edges for the vibrating glass. The channel is two mirrored halves, whose backs are capped with hydrogen and face each other across a gap.", "check_against_measurements": {"summary": "Barriers for holes were compared with 18 photoemission values from three groups, mostly of simple oxides on GaN. A change of insulator within one group's values was 0.63 eV off, against 1.03 eV for predicting no change, but among the metal oxides alone it was hardly better than predicting no change. Barriers for electrons failed the same check (1.6 eV off, no better than no change), and oxynitrides, the interface's own dipole and the other properties are unchecked.", "properties": {"barrier for holes": {"bar": "missed, with an error in a change of 0.63 eV, where 0.5 was allowed and predicting no change gives 1.03", "least_change_taken_as_resolved": "0.65 eV"}}, "failed": {"barrier for electrons": "an error in a change of 1.63 eV, against a bar of 0.50 and 1.60 for predicting no change"}}, "known_limit": "Against 12 measured cases on GaN and SiC, ten of this method's conduction edges were within about 0.8 eV, as often high as low. MgO's was about 3 eV too low, and that of an oxide of Al and Ti 1.5 eV too high. So a change in the barrier for electrons between insulators was no better than predicting none.", "caveats": ["By our own rule, a cell is partly crystallised if its cations' strongest Bragg peak is over half a perfect crystal's. Glassy ones have 0.15 to 0.4 of it, and some lie between.", "The hybrid's gaps of these glasses can miss those of real films by about 2 eV either way. Silica's is 9.9 eV against a measured 8.9 (Afanas'ev and Stesmans, 2000), and MgO's barriers on GaN are 2.3 eV for holes and 0.1 for electrons, against a measured 1.2 and 2.8 (Supardan and colleagues, 2019)."], "against_photoemission": "This very pair wasn't compared. In the check's Ta₂O₅ on GaN, the insulator's conduction edge over the channel's valence edge is 0.78 eV above one group's measured value, and the barrier for holes is 0.44 eV above one group's measured value. This design may miss by another amount.", "quench_ps": 13.8, "partly_crystallised": false, "strongest_bragg_peak_of_the_cations": 0.359, "barriers_ev": {"electrons": 1.496, "holes": 0.975}, "r2scan_gap_at_one_k_point_ev": 2.268, "largest_force_left_ev_angstrom": 0.095, "structure_from_learned_potential": {"lattice_angstrom": [[9.567, 5.524, 0.0], [-9.567, 5.524, 0.0], [0.0, 0.0, 45.865]], "sites_fractional": [["Ga", 0.0039, 0.5045, 0.613], ["Ga", 0.1701, 0.8383, 0.6104], ["Ga", 0.9995, 0.0048, 0.6121], ["Ga", 0.1652, 0.3326, 0.6118], ["Ga", 0.3333, 0.6667, 0.6115], ["Ga", 0.3309, 0.1709, 0.6097], ["Ga", 0.5002, 0.5028, 0.6117], ["Ga", 0.6643, 0.8361, 0.6121], ["Ga", 0.4995, 0.0021, 0.6102], ["Ga", 0.6652, 0.3335, 0.6099], ["Ga", 0.8407, 0.6717, 0.6133], ["Ga", 0.8296, 0.167, 0.6121], ["N", 0.168, 0.6681, 0.5974], ["N", 0.3351, 0.0057, 0.5972], ["N", 0.1634, 0.1683, 0.5967], ["N", 0.3328, 0.4984, 0.5977], ["N", 0.4976, 0.8328, 0.5972], ["N", 0.5009, 0.3386, 0.5967], ["N", 0.6707, 0.6698, 0.5995], ["N", 0.8301, 0.0004, 0.5979], ["N", 0.6672, 0.1689, 0.5968], ["N", 0.8358, 0.502, 0.5989], ["N", 0.002, 0.8395, 0.5979], ["N", 0.9974, 0.335, 0.5986], ["Ga", 0.1668, 0.6663, 0.5551], ["Ga", 0.3337, 0.0007, 0.5548], ["Ga", 0.1657, 0.1668, 0.5548], ["Ga", 0.3332, 0.4994, 0.5552], ["Ga", 0.4997, 0.8328, 0.555], ["Ga", 0.5001, 0.3344, 0.5547], ["Ga", 0.6676, 0.6671, 0.556], ["Ga", 0.8329, 1.0, 0.5555], ["Ga", 0.6672, 0.1669, 0.5547], ["Ga", 0.8344, 0.5007, 0.5557], ["Ga", 0.0, 0.8344, 0.5554], ["Ga", 0.9994, 0.3337, 0.5557], ["N", 0.0, 0.5, 0.5412], ["N", 0.1667, 0.8333, 0.5412], ["N", 0.0, 0.0, 0.5412], ["N", 0.1667, 0.3333, 0.5412], ["N", 0.3333, 0.6667, 0.5412], ["N", 0.3333, 0.1667, 0.5412], ["N", 0.5, 0.5, 0.5412], ["N", 0.6667, 0.8333, 0.5412], ["N", 0.5, 0.0, 0.5412], ["N", 0.6667, 0.3333, 0.5412], ["N", 0.8333, 0.6667, 0.5412], ["N", 0.8333, 0.1667, 0.5412], ["Ga", 0.0, 0.5, 0.4985], ["Ga", 0.1667, 0.8333, 0.4985], ["Ga", 0.0, 0.0, 0.4985], ["Ga", 0.1667, 0.3333, 0.4985], ["Ga", 0.3333, 0.6667, 0.4985], ["Ga", 0.3333, 0.1667, 0.4985], ["Ga", 0.5, 0.5, 0.4985], ["Ga", 0.6667, 0.8333, 0.4985], ["Ga", 0.5, 0.0, 0.4985], ["Ga", 0.6667, 0.3333, 0.4985], ["Ga", 0.8333, 0.6667, 0.4985], ["Ga", 0.8333, 0.1667, 0.4985], ["N", 0.1667, 0.6667, 0.4845], ["N", 0.3333, 1.0, 0.4845], ["N", 0.1667, 0.1667, 0.4845], ["N", 0.3333, 0.5, 0.4845], ["N", 0.5, 0.8333, 0.4845], ["N", 0.5, 0.3333, 0.4845], ["N", 0.6667, 0.6667, 0.4845], ["N", 0.8333, 1.0, 0.4845], ["N", 0.6667, 0.1667, 0.4845], ["N", 0.8333, 0.5, 0.4845], ["N", 0.0, 0.8333, 0.4845], ["N", 1.0, 0.3333, 0.4845], ["Ga", 0.1667, 0.6667, 0.4419], ["Ga", 0.3333, 1.0, 0.4419], ["Ga", 0.1667, 0.1667, 0.4419], ["Ga", 0.3333, 0.5, 0.4419], ["Ga", 0.5, 0.8333, 0.4419], ["Ga", 0.5, 0.3333, 0.4419], ["Ga", 0.6667, 0.6667, 0.4419], ["Ga", 0.8333, 1.0, 0.4419], ["Ga", 0.6667, 0.1667, 0.4419], ["Ga", 0.8333, 0.5, 0.4419], ["Ga", 0.0, 0.8333, 0.4419], ["Ga", 1.0, 0.3333, 0.4419], ["N", 0.0, 0.5, 0.4279], ["N", 0.1667, 0.8333, 0.4279], ["N", 0.0, 0.0, 0.4279], ["N", 0.1667, 0.3333, 0.4279], ["N", 0.3333, 0.6667, 0.4279], ["N", 0.3333, 0.1667, 0.4279], ["N", 0.5, 0.5, 0.4279], ["N", 0.6667, 0.8333, 0.4279], ["N", 0.5, 0.0, 0.4279], ["N", 0.6667, 0.3333, 0.4279], ["N", 0.8333, 0.6667, 0.4279], ["N", 0.8333, 0.1667, 0.4279], ["Ga", 0.0, 0.5, 0.3852], ["Ga", 0.1667, 0.8333, 0.3852], ["Ga", 0.0, 0.0, 0.3852], ["Ga", 0.1667, 0.3333, 0.3852], ["Ga", 0.3333, 0.6667, 0.3852], ["Ga", 0.3333, 0.1667, 0.3852], ["Ga", 0.5, 0.5, 0.3852], ["Ga", 0.6667, 0.8333, 0.3852], ["Ga", 0.5, 0.0, 0.3852], ["Ga", 0.6667, 0.3333, 0.3852], ["Ga", 0.8333, 0.6667, 0.3852], ["Ga", 0.8333, 0.1667, 0.3852], ["N", 0.1667, 0.6667, 0.3713], ["N", 0.3333, 1.0, 0.3713], ["N", 0.1667, 0.1667, 0.3713], ["N", 0.3333, 0.5, 0.3713], ["N", 0.5, 0.8333, 0.3713], ["N", 0.5, 0.3333, 0.3713], ["N", 0.6667, 0.6667, 0.3713], ["N", 0.8333, 1.0, 0.3713], ["N", 0.6667, 0.1667, 0.3713], ["N", 0.8333, 0.5, 0.3713], ["N", 0.0, 0.8333, 0.3713], ["N", 1.0, 0.3333, 0.3713], ["H", 0.3333, 1.0, 0.349], ["H", 0.1667, 0.1667, 0.349], ["H", 0.3333, 0.5, 0.349], ["H", 0.5, 0.8333, 0.349], ["H", 0.6667, 0.6667, 0.349], ["H", 0.6667, 0.1667, 0.349], ["H", 0.8333, 0.5, 0.349], ["H", 0.0, 0.8333, 0.349], ["H", 1.0, 0.3333, 0.349], ["Ga", 0.9983, 0.4999, 0.0024], ["Ga", 0.1634, 0.8315, 0.0012], ["Ga", 0.0015, 0.9972, 0.002], ["Ga", 0.1649, 0.3321, 0.0011], ["Ga", 0.3302, 0.6688, 0.0004], ["Ga", 0.3321, 0.1719, 0.9983], ["Ga", 0.5007, 0.5047, 0.9994], ["Ga", 0.673, 0.8394, 0.0025], ["Ga", 0.5034, 0.0011, 0.9986], ["Ga", 0.6634, 0.3314, 0.998], ["Ga", 0.8283, 0.6668, 0.0005], ["Ga", 0.8379, 0.1705, 0.0038], ["N", 0.1649, 0.6672, 0.015], ["N", 0.3343, 0.0024, 0.0119], ["N", 0.1668, 0.1656, 0.0145], ["N", 0.3328, 0.503, 0.0132], ["N", 0.501, 0.8348, 0.0134], ["N", 0.4987, 0.3365, 0.0131], ["N", 0.6653, 0.6686, 0.015], ["N", 0.838, 0.0028, 0.0164], ["N", 0.6666, 0.1669, 0.0138], ["N", 0.8279, 0.499, 0.0133], ["N", 0.9967, 0.8293, 0.0153], ["N", 0.0039, 0.3374, 0.0159], ["Ga", 0.1665, 0.6668, 0.0572], ["Ga", 0.3338, 0.001, 0.0557], ["Ga", 0.1672, 0.1664, 0.0568], ["Ga", 0.3338, 0.5006, 0.0562], ["Ga", 0.5002, 0.8339, 0.0564], ["Ga", 0.4999, 0.3339, 0.0558], ["Ga", 0.6665, 0.6665, 0.057], ["Ga", 0.8343, 0.0001, 0.0579], ["Ga", 0.6661, 0.1668, 0.0565], ["Ga", 0.8318, 0.4996, 0.0563], ["Ga", 0.9992, 0.8325, 0.0572], ["Ga", 0.0012, 0.334, 0.0577], ["N", 0.0, 0.5, 0.0706], ["N", 0.1667, 0.8333, 0.0706], ["N", 0.0, 0.0, 0.0706], ["N", 0.1667, 0.3333, 0.0706], ["N", 0.3333, 0.6667, 0.0706], ["N", 0.3333, 0.1667, 0.0706], ["N", 0.5, 0.5, 0.0706], ["N", 0.6667, 0.8333, 0.0706], ["N", 0.5, 0.0, 0.0706], ["N", 0.6667, 0.3333, 0.0706], ["N", 0.8333, 0.6667, 0.0706], ["N", 0.8333, 0.1667, 0.0706], ["Ga", 0.0, 0.5, 0.1133], ["Ga", 0.1667, 0.8333, 0.1133], ["Ga", 0.0, 0.0, 0.1133], ["Ga", 0.1667, 0.3333, 0.1133], ["Ga", 0.3333, 0.6667, 0.1133], ["Ga", 0.3333, 0.1667, 0.1133], ["Ga", 0.5, 0.5, 0.1133], ["Ga", 0.6667, 0.8333, 0.1133], ["Ga", 0.5, 0.0, 0.1133], ["Ga", 0.6667, 0.3333, 0.1133], ["Ga", 0.8333, 0.6667, 0.1133], ["Ga", 0.8333, 0.1667, 0.1133], ["N", 0.1667, 0.6667, 0.1272], ["N", 0.3333, 1.0, 0.1272], ["N", 0.1667, 0.1667, 0.1272], ["N", 0.3333, 0.5, 0.1272], ["N", 0.5, 0.8333, 0.1272], ["N", 0.5, 0.3333, 0.1272], ["N", 0.6667, 0.6667, 0.1272], ["N", 0.8333, 1.0, 0.1272], ["N", 0.6667, 0.1667, 0.1272], ["N", 0.8333, 0.5, 0.1272], ["N", 0.0, 0.8333, 0.1272], ["N", 1.0, 0.3333, 0.1272], ["Ga", 0.1667, 0.6667, 0.1699], ["Ga", 0.3333, 1.0, 0.1699], ["Ga", 0.1667, 0.1667, 0.1699], ["Ga", 0.3333, 0.5, 0.1699], ["Ga", 0.5, 0.8333, 0.1699], ["Ga", 0.5, 0.3333, 0.1699], ["Ga", 0.6667, 0.6667, 0.1699], ["Ga", 0.8333, 1.0, 0.1699], ["Ga", 0.6667, 0.1667, 0.1699], ["Ga", 0.8333, 0.5, 0.1699], ["Ga", 0.0, 0.8333, 0.1699], ["Ga", 1.0, 0.3333, 0.1699], ["N", 0.0, 0.5, 0.1838], ["N", 0.1667, 0.8333, 0.1838], ["N", 0.0, 0.0, 0.1838], ["N", 0.1667, 0.3333, 0.1838], ["N", 0.3333, 0.6667, 0.1838], ["N", 0.3333, 0.1667, 0.1838], ["N", 0.5, 0.5, 0.1838], ["N", 0.6667, 0.8333, 0.1838], ["N", 0.5, 0.0, 0.1838], ["N", 0.6667, 0.3333, 0.1838], ["N", 0.8333, 0.6667, 0.1838], ["N", 0.8333, 0.1667, 0.1838], ["Ga", 0.0, 0.5, 0.2265], ["Ga", 0.1667, 0.8333, 0.2265], ["Ga", 0.0, 0.0, 0.2265], ["Ga", 0.1667, 0.3333, 0.2265], ["Ga", 0.3333, 0.6667, 0.2265], ["Ga", 0.3333, 0.1667, 0.2265], ["Ga", 0.5, 0.5, 0.2265], ["Ga", 0.6667, 0.8333, 0.2265], ["Ga", 0.5, 0.0, 0.2265], ["Ga", 0.6667, 0.3333, 0.2265], ["Ga", 0.8333, 0.6667, 0.2265], ["Ga", 0.8333, 0.1667, 0.2265], ["N", 0.1667, 0.6667, 0.2405], ["N", 0.3333, 1.0, 0.2405], ["N", 0.1667, 0.1667, 0.2405], ["N", 0.3333, 0.5, 0.2405], ["N", 0.5, 0.8333, 0.2405], ["N", 0.5, 0.3333, 0.2405], ["N", 0.6667, 0.6667, 0.2405], ["N", 0.8333, 1.0, 0.2405], ["N", 0.6667, 0.1667, 0.2405], ["N", 0.8333, 0.5, 0.2405], ["N", 0.0, 0.8333, 0.2405], ["N", 1.0, 0.3333, 0.2405], ["H", 0.3333, 1.0, 0.2627], ["H", 0.1667, 0.1667, 0.2627], ["H", 0.3333, 0.5, 0.2627], ["H", 0.5, 0.8333, 0.2627], ["H", 0.6667, 0.6667, 0.2627], ["H", 0.6667, 0.1667, 0.2627], ["H", 0.8333, 0.5, 0.2627], ["H", 0.0, 0.8333, 0.2627], ["H", 1.0, 0.3333, 0.2627], ["O", 0.0834, 0.9073, 0.9027], ["O", 0.3358, 0.1895, 0.9574], ["O", 0.6344, 0.6089, 0.8983], ["Ta", 0.2367, 0.2607, 0.9289], ["Ta", 0.9763, 0.1536, 0.6789], ["Hf", 0.9885, 0.328, 0.8264], ["O", 0.0025, 0.9742, 0.9615], ["Ta", 0.5656, 0.7066, 0.7811], ["O", 0.4182, 0.777, 0.8088], ["O", 0.1262, 0.0473, 0.8576], ["O", 0.0494, 0.1317, 0.9148], ["Ta", 0.0431, 0.7036, 0.6751], ["O", 0.8682, 0.3105, 0.9078], ["O", 0.5928, 0.1645, 0.8968], ["O", 0.6168, 0.9795, 0.8579], ["O", 0.8158, 0.1508, 0.6528], ["O", 0.3365, 0.9542, 0.9175], ["O", 0.4613, 0.2025, 0.7585], ["O", 0.3415, 0.5398, 0.6996], ["O", 0.8105, 0.6835, 0.9593], ["Ta", 0.3402, 0.3623, 0.8189], ["O", 0.94, 0.6294, 0.9162], ["O", 0.4498, 0.7008, 0.749], ["O", 0.0412, 0.5112, 0.8086], ["O", 0.6633, 0.9111, 0.7726], ["O", 0.136, 0.3339, 0.6519], ["O", 0.0787, 0.1152, 0.7086], ["O", 0.5034, 0.995, 0.957], ["O", 0.322, 0.4127, 0.856], ["O", 0.1803, 0.8307, 0.6497], ["Ta", 0.2095, 0.6838, 0.8019], ["O", 0.4968, 0.8361, 0.698], ["O", 0.6305, 0.3173, 0.6496], ["Hf", 0.4885, 0.1578, 0.9332], ["O", 0.7208, 0.8695, 0.963], ["O", 0.1293, 0.8731, 0.7019], ["Hf", 0.2664, 0.0172, 0.881], ["O", 0.4783, 0.6751, 0.8634], ["O", 0.5078, 0.509, 0.6545], ["O", 0.524, 0.0087, 0.6493], ["O", 0.7562, 0.037, 0.9121], ["O", 0.3392, 0.1849, 0.8106], ["O", 0.3533, 0.759, 0.8911], ["Ta", 0.6441, 0.0237, 0.679], ["O", 0.3526, 0.1965, 0.9038], ["Ta", 0.4924, 0.325, 0.67], ["O", 0.3516, 0.9432, 0.8536], ["O", 0.6974, 0.1932, 0.7522], ["O", 0.6307, 0.2947, 0.9593], ["O", 0.0419, 0.5366, 0.6545], ["O", 0.4167, 0.5182, 0.7943], ["O", 0.8928, 0.681, 0.6519], ["O", 0.8772, 0.1661, 0.9653], ["O", 0.1178, 0.8067, 0.9619], ["O", 0.6407, 0.1616, 0.7005], ["Ta", 0.0723, 0.961, 0.7271], ["O", 0.6271, 0.4402, 0.7026], ["O", 0.635, 0.826, 0.6526], ["Ta", 0.9552, 0.9763, 0.8766], ["O", 0.8348, 0.8028, 0.8599], ["O", 0.1804, 0.0167, 0.7611], ["Ta", 0.7447, 0.155, 0.8796], ["O", 0.8961, 0.82, 0.7353], ["Ta", 0.6482, 0.6886, 0.9345], ["Ta", 0.7525, 0.6094, 0.7267], ["O", 0.8453, 0.8553, 0.9168], ["Ta", 0.978, 0.4833, 0.9237], ["Ta", 0.4368, 0.8327, 0.8504], ["O", 0.8439, 0.1721, 0.8015], ["O", 0.2421, 0.6473, 0.8452], ["Ta", 0.3389, 0.761, 0.7306], ["O", 0.6728, 0.649, 0.7624], ["O", 0.6445, 0.6742, 0.703], ["Ta", 0.8675, 0.0308, 0.941], ["O", 0.8978, 0.0984, 0.8639], ["O", 0.3085, 0.7043, 0.9614], ["O", 0.8086, 0.0321, 0.6985], ["O", 0.3044, 0.4271, 0.9097], ["O", 0.4336, 0.2049, 0.7024], ["O", 0.154, 0.3049, 0.8117], ["O", 0.9959, 0.0409, 0.6511], ["Ta", 0.3435, 0.0536, 0.7844], ["O", 0.1851, 0.6604, 0.7005], ["O", 0.3318, 0.2136, 0.6484], ["Ta", 0.5124, 0.6733, 0.6779], ["Ta", 0.6352, 0.6514, 0.8544], ["O", 0.5264, 0.5484, 0.9599], ["Ta", 0.262, 0.5314, 0.8774], ["Ta", 0.6763, 0.079, 0.7826], ["O", 0.5125, 0.0593, 0.8004], ["Ta", 0.1731, 0.4927, 0.6786], ["O", 0.6503, 0.7499, 0.819], ["O", 0.7222, 0.4471, 0.749], ["O", 0.9802, 0.473, 0.9632], ["O", 0.2086, 0.6517, 0.762], ["O", 0.909, 0.6222, 0.7079], ["O", 0.3374, 0.631, 0.6509], ["Ta", 0.9863, 0.8021, 0.9367], ["O", 0.3745, 0.9239, 0.7475], ["O", 0.0884, 0.3975, 0.865], ["O", 0.1813, 0.3166, 0.9618], ["O", 0.2143, 0.8545, 0.8008], ["Ta", 0.3996, 0.823, 0.9311], ["O", 0.1579, 0.5478, 0.9121], ["O", 0.8118, 0.2838, 0.8499], ["Ta", 0.5991, 0.2737, 0.7294], ["O", 0.0359, 0.3381, 0.6991], ["O", 0.5358, 0.7692, 0.926], ["O", 0.5688, 0.482, 0.8377]]}, "structure_after_r2scan": {"lattice_angstrom": [[9.567, 5.524, 0.0], [-9.567, 5.524, 0.0], [0.0, 0.0, 45.865]], "sites_fractional": [["Ga", 0.0028, 0.5017, 0.6126], ["Ga", 0.1691, 0.8354, 0.6106], ["Ga", 0.9989, 0.0023, 0.6118], ["Ga", 0.1648, 0.3303, 0.6114], ["Ga", 0.3323, 0.6638, 0.6116], ["Ga", 0.3299, 0.1685, 0.6096], ["Ga", 0.4991, 0.4995, 0.612], ["Ga", 0.663, 0.8326, 0.6121], ["Ga", 0.4989, 0.9994, 0.6103], ["Ga", 0.6645, 0.3314, 0.6101], ["Ga", 0.8398, 0.6693, 0.6128], ["Ga", 0.8288, 0.1639, 0.6122], ["N", 0.1674, 0.6657, 0.5974], ["N", 0.3343, 0.0032, 0.5974], ["N", 0.1629, 0.1663, 0.5965], ["N", 0.3327, 0.4964, 0.5976], ["N", 0.4968, 0.8302, 0.5972], ["N", 0.5003, 0.3362, 0.5967], ["N", 0.6693, 0.6668, 0.5995], ["N", 0.829, 0.9976, 0.5979], ["N", 0.6666, 0.1667, 0.597], ["N", 0.835, 0.4995, 0.5986], ["N", 0.0018, 0.8374, 0.5977], ["N", 0.9967, 0.3324, 0.5986], ["Ga", 0.1669, 0.6662, 0.5552], ["Ga", 0.3336, 0.0004, 0.5549], ["Ga", 0.1657, 0.1667, 0.5547], ["Ga", 0.3333, 0.4992, 0.5553], ["Ga", 0.4995, 0.8325, 0.5551], ["Ga", 0.5001, 0.3343, 0.5547], ["Ga", 0.6673, 0.6667, 0.556], ["Ga", 0.8327, 0.9996, 0.5555], ["Ga", 0.6672, 0.1667, 0.5549], ["Ga", 0.8341, 0.5003, 0.5556], ["Ga", 0.0002, 0.8343, 0.5554], ["Ga", 0.9993, 0.3333, 0.5557], ["N", 0.0, 0.5, 0.5412], ["N", 0.1667, 0.8333, 0.5412], ["N", 0.0, 0.0, 0.5412], ["N", 0.1667, 0.3333, 0.5412], ["N", 0.3333, 0.6667, 0.5412], ["N", 0.3333, 0.1667, 0.5412], ["N", 0.5, 0.5, 0.5412], ["N", 0.6667, 0.8333, 0.5412], ["N", 0.5, 0.0, 0.5412], ["N", 0.6667, 0.3333, 0.5412], ["N", 0.8333, 0.6667, 0.5412], ["N", 0.8333, 0.1667, 0.5412], ["Ga", 0.0, 0.5, 0.4985], ["Ga", 0.1667, 0.8333, 0.4985], ["Ga", 0.0, 0.0, 0.4985], ["Ga", 0.1667, 0.3333, 0.4985], ["Ga", 0.3333, 0.6667, 0.4985], ["Ga", 0.3333, 0.1667, 0.4985], ["Ga", 0.5, 0.5, 0.4985], ["Ga", 0.6667, 0.8333, 0.4985], ["Ga", 0.5, 0.0, 0.4985], ["Ga", 0.6667, 0.3333, 0.4985], ["Ga", 0.8333, 0.6667, 0.4985], ["Ga", 0.8333, 0.1667, 0.4985], ["N", 0.1667, 0.6667, 0.4845], ["N", 0.3333, 1.0, 0.4845], ["N", 0.1667, 0.1667, 0.4845], ["N", 0.3333, 0.5, 0.4845], ["N", 0.5, 0.8333, 0.4845], ["N", 0.5, 0.3333, 0.4845], ["N", 0.6667, 0.6667, 0.4845], ["N", 0.8333, 1.0, 0.4845], ["N", 0.6667, 0.1667, 0.4845], ["N", 0.8333, 0.5, 0.4845], ["N", 0.0, 0.8333, 0.4845], ["N", 1.0, 0.3333, 0.4845], ["Ga", 0.1667, 0.6667, 0.4419], ["Ga", 0.3333, 1.0, 0.4419], ["Ga", 0.1667, 0.1667, 0.4419], ["Ga", 0.3333, 0.5, 0.4419], ["Ga", 0.5, 0.8333, 0.4419], ["Ga", 0.5, 0.3333, 0.4419], ["Ga", 0.6667, 0.6667, 0.4419], ["Ga", 0.8333, 1.0, 0.4419], ["Ga", 0.6667, 0.1667, 0.4419], ["Ga", 0.8333, 0.5, 0.4419], ["Ga", 0.0, 0.8333, 0.4419], ["Ga", 1.0, 0.3333, 0.4419], ["N", 0.0, 0.5, 0.4279], ["N", 0.1667, 0.8333, 0.4279], ["N", 0.0, 0.0, 0.4279], ["N", 0.1667, 0.3333, 0.4279], ["N", 0.3333, 0.6667, 0.4279], ["N", 0.3333, 0.1667, 0.4279], ["N", 0.5, 0.5, 0.4279], ["N", 0.6667, 0.8333, 0.4279], ["N", 0.5, 0.0, 0.4279], ["N", 0.6667, 0.3333, 0.4279], ["N", 0.8333, 0.6667, 0.4279], ["N", 0.8333, 0.1667, 0.4279], ["Ga", 0.0, 0.5, 0.3852], ["Ga", 0.1667, 0.8333, 0.3852], ["Ga", 0.0, 0.0, 0.3852], ["Ga", 0.1667, 0.3333, 0.3852], ["Ga", 0.3333, 0.6667, 0.3852], ["Ga", 0.3333, 0.1667, 0.3852], ["Ga", 0.5, 0.5, 0.3852], ["Ga", 0.6667, 0.8333, 0.3852], ["Ga", 0.5, 0.0, 0.3852], ["Ga", 0.6667, 0.3333, 0.3852], ["Ga", 0.8333, 0.6667, 0.3852], ["Ga", 0.8333, 0.1667, 0.3852], ["N", 0.1667, 0.6667, 0.3713], ["N", 0.3333, 1.0, 0.3713], ["N", 0.1667, 0.1667, 0.3713], ["N", 0.3333, 0.5, 0.3713], ["N", 0.5, 0.8333, 0.3713], ["N", 0.5, 0.3333, 0.3713], ["N", 0.6667, 0.6667, 0.3713], ["N", 0.8333, 1.0, 0.3713], ["N", 0.6667, 0.1667, 0.3713], ["N", 0.8333, 0.5, 0.3713], ["N", 0.0, 0.8333, 0.3713], ["N", 1.0, 0.3333, 0.3713], ["H", 0.3333, 1.0, 0.349], ["H", 0.1667, 0.1667, 0.349], ["H", 0.3333, 0.5, 0.349], ["H", 0.5, 0.8333, 0.349], ["H", 0.6667, 0.6667, 0.349], ["H", 0.6667, 0.1667, 0.349], ["H", 0.8333, 0.5, 0.349], ["H", 0.0, 0.8333, 0.349], ["H", 1.0, 0.3333, 0.349], ["Ga", 0.999, 0.4984, 0.0017], ["Ga", 0.1647, 0.8313, 0.0009], ["Ga", 0.0037, 0.997, 0.0016], ["Ga", 0.1668, 0.3313, 0.0005], ["Ga", 0.3305, 0.6667, 0.9998], ["Ga", 0.3337, 0.1706, 0.9987], ["Ga", 0.5019, 0.5044, 0.9996], ["Ga", 0.6745, 0.8391, 0.0026], ["Ga", 0.5038, 0.9995, 0.9986], ["Ga", 0.6643, 0.3302, 0.9972], ["Ga", 0.83, 0.6663, 0.0004], ["Ga", 0.8392, 0.1702, 0.0031], ["N", 0.1657, 0.6663, 0.0146], ["N", 0.3354, 0.0014, 0.0121], ["N", 0.1684, 0.1654, 0.0146], ["N", 0.3336, 0.5018, 0.0132], ["N", 0.5014, 0.833, 0.0132], ["N", 0.5006, 0.3362, 0.013], ["N", 0.6671, 0.6685, 0.015], ["N", 0.8401, 0.0031, 0.0161], ["N", 0.6677, 0.166, 0.0135], ["N", 0.8291, 0.4981, 0.013], ["N", 0.9981, 0.8289, 0.0151], ["N", 0.0054, 0.3364, 0.0155], ["Ga", 0.1665, 0.6666, 0.0569], ["Ga", 0.3339, 0.0008, 0.0557], ["Ga", 0.1672, 0.1665, 0.0567], ["Ga", 0.3336, 0.5004, 0.0561], ["Ga", 0.4999, 0.8335, 0.0563], ["Ga", 0.5002, 0.3338, 0.0558], ["Ga", 0.6667, 0.6665, 0.057], ["Ga", 0.8346, 0.0004, 0.0577], ["Ga", 0.6663, 0.1668, 0.0562], ["Ga", 0.8318, 0.4993, 0.056], ["Ga", 0.9993, 0.8325, 0.0571], ["Ga", 0.0014, 0.3339, 0.0574], ["N", 0.0, 0.5, 0.0706], ["N", 0.1667, 0.8333, 0.0706], ["N", 0.0, 0.0, 0.0706], ["N", 0.1667, 0.3333, 0.0706], ["N", 0.3333, 0.6667, 0.0706], ["N", 0.3333, 0.1667, 0.0706], ["N", 0.5, 0.5, 0.0706], ["N", 0.6667, 0.8333, 0.0706], ["N", 0.5, 0.0, 0.0706], ["N", 0.6667, 0.3333, 0.0706], ["N", 0.8333, 0.6667, 0.0706], ["N", 0.8333, 0.1667, 0.0706], ["Ga", 0.0, 0.5, 0.1133], ["Ga", 0.1667, 0.8333, 0.1133], ["Ga", 0.0, 0.0, 0.1133], ["Ga", 0.1667, 0.3333, 0.1133], ["Ga", 0.3333, 0.6667, 0.1133], ["Ga", 0.3333, 0.1667, 0.1133], ["Ga", 0.5, 0.5, 0.1133], ["Ga", 0.6667, 0.8333, 0.1133], ["Ga", 0.5, 0.0, 0.1133], ["Ga", 0.6667, 0.3333, 0.1133], ["Ga", 0.8333, 0.6667, 0.1133], ["Ga", 0.8333, 0.1667, 0.1133], ["N", 0.1667, 0.6667, 0.1272], ["N", 0.3333, 1.0, 0.1272], ["N", 0.1667, 0.1667, 0.1272], ["N", 0.3333, 0.5, 0.1272], ["N", 0.5, 0.8333, 0.1272], ["N", 0.5, 0.3333, 0.1272], ["N", 0.6667, 0.6667, 0.1272], ["N", 0.8333, 1.0, 0.1272], ["N", 0.6667, 0.1667, 0.1272], ["N", 0.8333, 0.5, 0.1272], ["N", 0.0, 0.8333, 0.1272], ["N", 1.0, 0.3333, 0.1272], ["Ga", 0.1667, 0.6667, 0.1699], ["Ga", 0.3333, 1.0, 0.1699], ["Ga", 0.1667, 0.1667, 0.1699], ["Ga", 0.3333, 0.5, 0.1699], ["Ga", 0.5, 0.8333, 0.1699], ["Ga", 0.5, 0.3333, 0.1699], ["Ga", 0.6667, 0.6667, 0.1699], ["Ga", 0.8333, 1.0, 0.1699], ["Ga", 0.6667, 0.1667, 0.1699], ["Ga", 0.8333, 0.5, 0.1699], ["Ga", 0.0, 0.8333, 0.1699], ["Ga", 1.0, 0.3333, 0.1699], ["N", 0.0, 0.5, 0.1838], ["N", 0.1667, 0.8333, 0.1838], ["N", 0.0, 0.0, 0.1838], ["N", 0.1667, 0.3333, 0.1838], ["N", 0.3333, 0.6667, 0.1838], ["N", 0.3333, 0.1667, 0.1838], ["N", 0.5, 0.5, 0.1838], ["N", 0.6667, 0.8333, 0.1838], ["N", 0.5, 0.0, 0.1838], ["N", 0.6667, 0.3333, 0.1838], ["N", 0.8333, 0.6667, 0.1838], ["N", 0.8333, 0.1667, 0.1838], ["Ga", 0.0, 0.5, 0.2265], ["Ga", 0.1667, 0.8333, 0.2265], ["Ga", 0.0, 0.0, 0.2265], ["Ga", 0.1667, 0.3333, 0.2265], ["Ga", 0.3333, 0.6667, 0.2265], ["Ga", 0.3333, 0.1667, 0.2265], ["Ga", 0.5, 0.5, 0.2265], ["Ga", 0.6667, 0.8333, 0.2265], ["Ga", 0.5, 0.0, 0.2265], ["Ga", 0.6667, 0.3333, 0.2265], ["Ga", 0.8333, 0.6667, 0.2265], ["Ga", 0.8333, 0.1667, 0.2265], ["N", 0.1667, 0.6667, 0.2405], ["N", 0.3333, 1.0, 0.2405], ["N", 0.1667, 0.1667, 0.2405], ["N", 0.3333, 0.5, 0.2405], ["N", 0.5, 0.8333, 0.2405], ["N", 0.5, 0.3333, 0.2405], ["N", 0.6667, 0.6667, 0.2405], ["N", 0.8333, 1.0, 0.2405], ["N", 0.6667, 0.1667, 0.2405], ["N", 0.8333, 0.5, 0.2405], ["N", 0.0, 0.8333, 0.2405], ["N", 1.0, 0.3333, 0.2405], ["H", 0.3333, 1.0, 0.2627], ["H", 0.1667, 0.1667, 0.2627], ["H", 0.3333, 0.5, 0.2627], ["H", 0.5, 0.8333, 0.2627], ["H", 0.6667, 0.6667, 0.2627], ["H", 0.6667, 0.1667, 0.2627], ["H", 0.8333, 0.5, 0.2627], ["H", 0.0, 0.8333, 0.2627], ["H", 1.0, 0.3333, 0.2627], ["O", 0.0865, 0.9027, 0.902], ["O", 0.3354, 0.1805, 0.9578], ["O", 0.6394, 0.6072, 0.8999], ["Ta", 0.238, 0.2503, 0.929], ["Ta", 0.9716, 0.143, 0.679], ["Hf", 0.9698, 0.2976, 0.8266], ["O", 0.0092, 0.9765, 0.9612], ["Ta", 0.5539, 0.6802, 0.7821], ["O", 0.4032, 0.7445, 0.8089], ["O", 0.1296, 0.0442, 0.8574], ["O", 0.0511, 0.1278, 0.9138], ["Ta", 0.0375, 0.6953, 0.6747], ["O", 0.8516, 0.3031, 0.9062], ["O", 0.58, 0.1456, 0.896], ["O", 0.6048, 0.9557, 0.8596], ["O", 0.8132, 0.1416, 0.6527], ["O", 0.3355, 0.943, 0.9168], ["O", 0.4525, 0.1781, 0.7584], ["O", 0.336, 0.5341, 0.6999], ["O", 0.8148, 0.6812, 0.9592], ["Ta", 0.3098, 0.3223, 0.8162], ["O", 0.9469, 0.6266, 0.9158], ["O", 0.4383, 0.674, 0.7495], ["O", 0.0301, 0.4832, 0.809], ["O", 0.6514, 0.8823, 0.7717], ["O", 0.1357, 0.3283, 0.6514], ["O", 0.0697, 0.1008, 0.7089], ["O", 0.4994, 0.988, 0.9574], ["O", 0.3192, 0.3864, 0.8531], ["O", 0.1771, 0.8233, 0.6497], ["Ta", 0.1962, 0.6564, 0.8021], ["O", 0.493, 0.8254, 0.6986], ["O", 0.6309, 0.3169, 0.6497], ["Hf", 0.486, 0.1483, 0.9334], ["O", 0.7263, 0.8686, 0.9634], ["O", 0.1173, 0.8596, 0.7019], ["Hf", 0.2688, 0.008, 0.8803], ["O", 0.4661, 0.6482, 0.8636], ["O", 0.5045, 0.5025, 0.6544], ["O", 0.5213, 0.0009, 0.6493], ["O", 0.7674, 0.0341, 0.9107], ["O", 0.3276, 0.1548, 0.8102], ["O", 0.3446, 0.7368, 0.8921], ["Ta", 0.6394, 0.0107, 0.679], ["O", 0.3518, 0.1856, 0.9042], ["Ta", 0.4886, 0.3142, 0.6705], ["O", 0.3386, 0.9147, 0.854], ["O", 0.6813, 0.1632, 0.7518], ["O", 0.6302, 0.2906, 0.9586], ["O", 0.038, 0.5286, 0.654], ["O", 0.4099, 0.4851, 0.7944], ["O", 0.8908, 0.6769, 0.6512], ["O", 0.8761, 0.1639, 0.9645], ["O", 0.1235, 0.8075, 0.9615], ["O", 0.6454, 0.1549, 0.6997], ["Ta", 0.0602, 0.9452, 0.7277], ["O", 0.603, 0.4242, 0.7049], ["O", 0.6303, 0.8167, 0.6525], ["Ta", 0.9588, 0.9772, 0.8763], ["O", 0.8411, 0.803, 0.8599], ["O", 0.1724, 0.9953, 0.761], ["Ta", 0.7324, 0.1381, 0.8792], ["O", 0.8858, 0.8017, 0.7361], ["Ta", 0.6524, 0.6879, 0.9354], ["Ta", 0.7439, 0.5927, 0.7272], ["O", 0.8506, 0.8528, 0.9171], ["Ta", 0.9709, 0.4705, 0.9231], ["Ta", 0.4264, 0.8057, 0.8509], ["O", 0.8309, 0.1438, 0.8007], ["O", 0.2301, 0.6226, 0.846], ["Ta", 0.3303, 0.7366, 0.731], ["O", 0.6629, 0.6244, 0.7633], ["O", 0.6408, 0.6641, 0.703], ["Ta", 0.8732, 0.0286, 0.9412], ["O", 0.8956, 0.0911, 0.8611], ["O", 0.3082, 0.6897, 0.9602], ["O", 0.8033, 0.0154, 0.6975], ["O", 0.3096, 0.4142, 0.9087], ["O", 0.4316, 0.1823, 0.7009], ["O", 0.1295, 0.2708, 0.8086], ["O", 0.9961, 0.035, 0.6508], ["Ta", 0.3337, 0.0242, 0.7837], ["O", 0.1774, 0.6483, 0.7004], ["O", 0.3294, 0.2087, 0.6482], ["Ta", 0.5093, 0.6637, 0.6781], ["Ta", 0.6434, 0.648, 0.8558], ["O", 0.5265, 0.5472, 0.9602], ["Ta", 0.2553, 0.5051, 0.8764], ["Ta", 0.6636, 0.0495, 0.782], ["O", 0.5012, 0.0298, 0.8006], ["Ta", 0.168, 0.4833, 0.678], ["O", 0.6391, 0.7351, 0.8195], ["O", 0.7228, 0.4277, 0.7475], ["O", 0.9767, 0.4648, 0.9628], ["O", 0.1968, 0.6278, 0.762], ["O", 0.8958, 0.607, 0.7061], ["O", 0.3336, 0.6245, 0.6508], ["Ta", 0.9903, 0.7968, 0.9359], ["O", 0.3647, 0.8992, 0.7482], ["O", 0.0852, 0.3665, 0.8634], ["O", 0.1823, 0.3105, 0.9613], ["O", 0.2032, 0.8284, 0.8005], ["Ta", 0.3991, 0.8131, 0.9306], ["O", 0.144, 0.5168, 0.9101], ["O", 0.7937, 0.2612, 0.8486], ["Ta", 0.5908, 0.253, 0.7294], ["O", 0.0311, 0.3278, 0.6984], ["O", 0.5453, 0.7744, 0.9256], ["O", 0.6154, 0.4894, 0.8422]]}, "definitions": "The barrier for holes is the channel's valence edge less the insulator's, and that for electrons is the insulator's conduction edge less the channel's. By our own rule, the glass's valence edge passes over one filled level for every 20 anions, which in oxides usually puts it 0.2 to 0.7 eV under the highest, and with nitrogen can put it further. Its conduction edge passes over up to as many empty levels that are spread over fewer than ten atoms.", "run_times": ["r²SCAN and HSE06 on the channel's crystal (4 atoms): 11 s on 16 vCPUs (Intel Xeon).", "melt, quench and vibrations of the glass with PET-MAD, 6 runs (100 atoms): 1,590 to 1,985 s each on 4 vCPUs (AMD EPYC).", "r²SCAN relaxation of the glass in the DFT code, 6 runs (100 atoms): 165 to 435 s each on 16 vCPUs (AMD EPYC, Intel Xeon).", "levels of the glass in the DFT code, once with HSE06 and twice with dielectric-dependent PBE0, 6 runs (100 atoms): 236 to 501 s each on 16 vCPUs (AMD EPYC).", "melt and quench of the insulator on the channel with PET-MAD, 10 runs (277 atoms): 744 to 1,832 s each on 16 vCPUs (AMD EPYC, Intel Xeon).", "r²SCAN relaxation of the stack in the DFT code, 10 runs (367 atoms): 449 to 983 s each on 16 vCPUs (AMD EPYC, Intel Xeon)."]}